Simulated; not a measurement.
{"formula": "Mg4HgS5", "space_group": "R3m", "property": "point defect", "of": {"defect": "interstitial H"}, "method": {"name": "DD-RSH-CAM supercell at one k-point, with the atoms held where r²SCAN left them after a search in PBEsol, and corrected for its size", "program": "VASP 6.6.1, with our DFT code for the band gap and the permittivities, and pydefect 0.10.1 for the correction", "known_error": "Hydrogen's levels were 0.13 eV from measured ones on average in eight semiconductors."}, "notes": ["Charges from +1 to −1 were calculated, in a supercell of 70 atoms whose images lie 10.7 Å apart. There, at one mean-value k-point, away from Γ, VASP relaxed twelve defect structures with PBEsol, and then, with r²SCAN, the best at each charge that the defect held. A relaxation stops, often at its first step in the second functional, once it is predicted to gain under 4 meV more in the first or 8 meV in the second, and that gain is counted. One that runs out of steps may have up to 50 meV left. The size correction (after Kumagai and Oba) uses a static permittivity of 7.3 to 8.7 by axis.", "VASP then ran DD-RSH-CAM on four of the defect's structures and on the perfect cell, with the atoms held. Those are the states that were stable in r²SCAN or might become so, and the hybrid hasn't tested any other charge. The valence-band top is the perfect cell's highest level, moved by r²SCAN's step from its k-point to the true top, and the gap of 3.2 eV is DD-RSH-CAM's by our DFT code. These values leave out spin–orbit coupling, which narrows the ground state's gap by 0.03 eV. DD-RSH-CAM's share of exact exchange falls from 100% at short range to 22% at long range, which is the inverse of the crystal's electronic permittivity, and is half way between at 0.4 Å.", "Only its likeliest places were calculated, so a lower one may have been missed. Only the nearest neighbours are listed, so longer bonds may be left out.", "The remaining notes are on the crystal's structure and ground state.", "The gap in r²SCAN is typically 20 to 30% too narrow, by our tests."], "structure": {"cell": {"a": 4.044, "c": 49.432}, "sites": [["Mg", "3a", 0, 0, 0], ["Mg", "3a", 0, 0, 0.1969], ["Mg", "3a", 0, 0, 0.3988], ["Mg", "3a", 0, 0, 0.7978], ["Hg", "3a", 0, 0, 0.597], ["S", "3a", 0, 0, 0.1472], ["S", "3a", 0, 0, 0.3492], ["S", "3a", 0, 0, 0.5454], ["S", "3a", 0, 0, 0.7482], ["S", "3a", 0, 0, 0.9505]], "relaxed_in": "r²SCAN", "starting_structure": "a calculated one from the Alexandria database"}, "values": {"host_band_gap_eV": 3.16, "stable_charges": [1, -1], "transition_levels": [{"charges": "+1/-1", "above_valence_band_eV": 2.34, "below_conduction_band_eV": 0.82}]}, "ground_state": {"method": "r²SCAN", "program": "our DFT code", "energy_above_hull_meV_per_atom": 38, "magnetic_order": "none"}, "notes_on_the_results": {"notes": ["As the Fermi level rises through the gap, the defect's charge goes from +1 to −1. (+1/−1) lies 2.34 eV above the valence-band top and 0.82 eV below the conduction-band bottom. It takes more than one electron at once (negative U), and there the charge 0 lies 0.57 eV higher.", "Counting from the valence-band top, the study from r²SCAN's energies, in HSE06's gap of 2.3 eV, has (+1/−1) at 1.61 eV. That puts (+1/−1) 0.67 eV below HSE06's conduction-band bottom.", "At a charge of +1, it has 1 S at 1.36 Å. At a charge of −1, it has 4 Mg at 2.11 to 2.15 Å."]}, "run_times": {"this_property": ["Our DFT code, r²SCAN DFPT permittivity and Born charges with their ground state (10 atoms, 100 k-points, further k-points of its own for the field's response): 29 s on 16 vCPUs (AMD EPYC).", "Our DFT code, RPA@r²SCAN dielectric matrix at one q-point with its ground state (10 atoms, 4 k-points, 974 empty bands, 150 eV screening cutoff): 12 s on 16 vCPUs (AMD EPYC).", "Our DFT code, DD-RSH-CAM single point (10 atoms, 49 k-points): 32 s on 16 vCPUs (AMD EPYC).", "Our DFT code, r²SCAN single point (10 atoms, 49 k-points): 8 s on 4 vCPUs (AMD EPYC).", "Our DFT code, HSE06 single point (10 atoms, 49 k-points): 19 s on 16 vCPUs (Intel Xeon).", "Our DFT code, r²SCAN single point with band energies (10 atoms, 100 k-points, bands at 4 k-points): 6 s on 4 vCPUs (AMD EPYC).", "Our DFT code, r²SCAN DFPT Γ-point phonons, permittivity and Born charges with their ground state (10 atoms, 100 k-points, further k-points of its own for the field's response): 55 s on 16 vCPUs (AMD EPYC).", "pydefect, finite-size charge corrections, 22 runs: 1 to 7 s each on 4 vCPUs, summing to 63 s.", "Its runs, timed or not, include those on the perfect crystal, and the semilocal search for the defect's structures."]}}